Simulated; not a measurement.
{"formula": "Ru0.75Ir0.25O2", "space_group": "P4_2/mnm", "property": "random alloy", "of": {"alloy": "Ru1-xIrxO2", "x": 0.25}, "method": {"name": "r²SCAN on a special quasirandom cell of 60 atoms, at 0 K and without the entropy of mixing", "program": "The DFT code, and icet 4.0 for the arrangement", "known_error": "We have no test on such alloys, and in our tests on six alloys of two metals, the mixing energy missed the measured or fitted one by 17 meV per atom on average, and by 48 in Cu–Au."}, "notes": ["In our tests on metals, r²SCAN made strong magnets' moments 14% too large on average, and gave moments to many that have no magnetic order, which can also shift a mixing energy.", "Without a U, r²SCAN's gap in a compound with moments on an open d shell can be several times too narrow, or missing.", "The distances are means over each shared site's 6 nearest atoms.", "The formation energy is relative to fcc Ir, hcp Ru and O₂ molecules.", "Our list of phases has no other structure of this formula, so none was compared."], "values": {"mixing_energy_meV_per_atom": -5.4, "interaction_parameter_eV_per_shared_site": -0.086, "formation_energy_eV_per_atom": -1.138, "net_spin_moment_μB_per_atom": null, "mean_sizes_of_spin_moments_in_atomic_spheres_μB": {"Ir": 0.19, "Ru": 0.65}, "density_g_per_cm3": 8.21, "volume_Å3_per_atom": 10.5, "volume_above_vegards_law_percent": -0.1, "mean_nearest_neighbour_distances_Å": {"Ru–O": 1.97, "Ir–O": 1.98}}, "structure": {"cell": {"a": 4.489, "c": 3.128}, "sites": [[{"Ru": 0.75, "Ir": 0.25}, "2a", 0, 0, 0], ["O", "4f", 0.3058, 0.3058, 0]], "relaxed_in": "r²SCAN", "starting_structure": "one between the relaxed RuO2 and IrO2, both begun in the structure of RuO2, which is a measured one from the Crystallography Open Database"}, "ground_state": {"method": "r²SCAN", "program": "dft", "energy_above_hull_meV_per_atom": 1}, "notes_on_the_results": {"notes": ["Among measured and predicted phases the hull is of Ru2IrO6 (P4_2/mnm) and RuO2 (P4_2/mnm), and lies 6 meV per atom below the end members in this structure, from which the mixing energy is taken.", "The mixing energy takes the end members on the cell's own k-points, and would be −5.4 meV per atom with them on their usual meshes. In our tests on small cells of metals, the k-points left errors of up to 4 meV per atom in the mixing energy.", "The cell's spins were started in the antiferromagnetic order that was found for RuO2. No other start was tried, so a lower state may exist, and a real alloy's spins may be disordered. The mixing energy is taken from each end member's own lowest state, which for IrO2 has no moments.", "The cell's net moment of 0.01 μB per atom doesn't count as a value, since it depends on how this one arrangement shares the atoms between the two directions of spin.", "Spin–orbit coupling is left out, though it is strong on Ir and Ru, and can change or remove the moments, and with them the order and any gap.", "The structure is the supercell's average, in RuO2's symmetry, and the atoms lie up to 0.02 Å from its sites. A learned potential took the relaxation's first steps, and DFT finished it."]}, "run_times": {"this_property": ["r²SCAN single point, 20 runs: from 2 s (6 atoms, 432 k-points, light settings) to 2.1 min (12 atoms, 216 k-points, spin-polarised, light settings) on 4 vCPUs, summing to 7.7 min.", "r²SCAN single point, 5 runs: from 9 s (6 atoms, 1,680 k-points) to 32 min (60 atoms, 168 k-points, spin-polarised) on 16 vCPUs (AMD EPYC), summing to 33 min.", "r²SCAN relaxation (6 atoms, 588 k-points, 6 steps): 14 s on 4 vCPUs (AMD EPYC).", "r²SCAN relaxation, 4 runs (spin-polarised): from 21 s (6 atoms, 588 k-points, 5 steps) to 44 min (60 atoms, 80 k-points, 6 steps) on 16 vCPUs (AMD EPYC), summing to 45 min.", "r²SCAN single point with band energies (6 atoms, 1,408 k-points, bands at 527 k-points, spin-polarised): 19 s on 16 vCPUs (AMD EPYC).", "r²SCAN single point with band energies (6 atoms, 648 k-points, bands at 312 k-points): 9 s on 4 vCPUs (Intel Xeon).", "The learned potential PET-MAD, first guess at the structure, which DFT may not use (6 atoms): 14 s on 4 vCPUs (Intel Xeon).", "The learned potential PET-OMat, relaxations of the shaken end members, with the choice of their supercell (60 atoms): 23 s on 4 vCPUs (Intel Xeon).", "icet and the learned potential PET-OMat, search for a special quasirandom structure, and its relaxation to start DFT from (60 atoms): 20 s on 4 vCPUs (Intel Xeon).", "Together these used 22 vCPU-hours.", "Its runs, timed or not, include those on its pure end members."]}}